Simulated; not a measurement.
{"formula": "BaPbI4", "space_group": "C2/m", "property": "electric field gradients and quadrupole couplings", "method": {"name": "r²SCAN+rVV10", "program": "dft", "known_error": "In our tests on 74 crystals, 83 quadrupole couplings of various elements lay typically 10% from the measured ones, and within 25% four times in five, though small ones can be far off."}, "notes": ["The gradients are for atoms at rest. Vzz is the tensor's principal value of largest size. A coupling is the size of eQVzz/h, for the isotope's tabulated quadrupole moment Q (Stone, IAEA, INDC(NDS)-0833, 2021). A site's number counts its element's sites in the structure's order.", "Spin–orbit coupling is left out, which can move the gradients at and beside Pb and I. In our tests it moved some heavy elements' by next to nothing, and Bi's in Bi₂Se₃ by over half.", "We haven't compared a gradient at Pb with measurement, so the known error doesn't cover it.", "The remaining notes are on the crystal's structure and ground state.", "Without spin–orbit coupling, the gap in r²SCAN+rVV10 of a halide of Tl or Pb is typically about 10% too narrow.", "With spin–orbit coupling a gap in r²SCAN+rVV10 is usually too narrow, so it needn't be nearer the real one than the gap without."], "caution": "Some of these results are doubtful; see the notes after them.", "values": {"sites": {"Ba": {"Vzz_1e21_V_per_m2": 3.7, "asymmetry": 0.71, "isotope": "137Ba", "quadrupole_coupling_size_MHz": 21.1, "highest_NQR_line_MHz": 11.4}, "Pb": {"Vzz_1e21_V_per_m2": 4.64, "asymmetry": 0.86}, "I1": {"Vzz_1e21_V_per_m2": -14.2, "asymmetry": 0.56, "Vzz_axis": "towards a neighbouring Ba", "isotope": "127I", "quadrupole_coupling_size_MHz": 237, "highest_NQR_line_MHz": 67.4}, "I2": {"Vzz_1e21_V_per_m2": 14.5, "asymmetry": 0.13, "Vzz_axis": "towards a neighbouring Pb", "isotope": "127I", "quadrupole_coupling_size_MHz": 241, "highest_NQR_line_MHz": 72.1}}}, "structure": {"cell": {"a": 16.173, "b": 4.813, "c": 8.417, "beta": 121}, "sites": [["Ba", "2a", 0, 0, 0], ["Pb", "2d", 0, 0.5, 0.5], ["I", "4i", 0.1312, 0, 0.781], ["I", "4i", 0.367, 0, 0.6825]], "relaxed_in": "r²SCAN+rVV10", "starting_structure": "a calculated one, made by putting other elements into a structure from the Materials Project or the Crystallography Open Database and relaxing it with the learned potential PET-OMat"}, "ground_state": {"method": "r²SCAN+rVV10", "program": "dft", "energy_above_hull_meV_per_atom": 61, "magnetic_order": "none"}, "notes_on_the_results": {"notes": ["By Löwdin's projections, I1's p orbital along the axis of Vzz holds 1.84 electrons, and the two across it 1.74 each on average; I2's p orbital along the axis of Vzz holds 1.70 electrons, and the two across it 1.81 each on average. These counts move charge from anions to cations, so they compare only between sites with like neighbours, and to about 0.03 electron. In our tests an imbalance of under 0.2 electron followed the gradient poorly.", "Where the asymmetry is near 1, Vzz's sign and axis say little."]}, "run_times": {"this_property": ["r²SCAN+rVV10 single point with electric field gradients (6 atoms, 135 k-points): 28 s on 4 vCPUs (Intel Xeon).", "r²SCAN+rVV10 single point (6 atoms, 135 k-points): 37 s on 4 vCPUs (AMD EPYC).", "Together these used 4.3 vCPU-minutes."]}}